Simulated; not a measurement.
{"formula": "RbPb2Br5", "space_group": "I4/mcm", "property": "formation and cohesive energy", "units": {"formation energy": "eV per atom", "cohesive energy": "eV per atom"}, "notes": ["The measured volume is a single paper's, mostly at room temperature, and other papers' can differ from it by 1 or 2%.", "These energies are for 0 K, without zero-point motion, and without spin–orbit coupling unless their method names it.", "The starting structure is a measured one from the Crystallography Open Database, with 16 atoms in the primitive cell.", "A method without structure_from relaxed the crystal itself. Its time sums all of its runs on this crystal, with any search of magnetic orders. A method with structure_from starts from that ground state, whose runs its time leaves out, and so does one with relaxed_again_from, which then relaxes the crystal by its own method. Runs on elements and free atoms, which many crystals share, are mostly left out too. Machines differ, so like runs' times can differ severalfold. K-points are counted before symmetry."], "calculated": {"the local density approximation": [{"method": "LDA", "program": "our DFT code", "notes": ["Its PAW files were made for PBE, and in tests two programs' LDA formation energies typically differed by 0.01 eV per atom, and by 0.02 in oxides."], "values": {"formation energy": -1.133}, "volume_above_measured_percent": -8.2, "vCPU_hours": 0.11, "longest_run": "Our DFT code, LDA single point with band energies (16 atoms, 3×3×3 k-mesh, bands at 37 k-points): 21 s on 4 vCPUs (Intel Xeon)"}], "GGAs": [{"method": "AM05", "program": "VASP 6.6.1", "values": {"formation energy": -1.108}, "volume_above_measured_percent": 5.7}, {"method": "BLYP", "program": "our DFT code", "values": {"formation energy": -1.199}, "volume_above_measured_percent": 22.7, "vCPU_hours": 0.15, "longest_run": "Our DFT code, BLYP relaxation (16 atoms, 16 k-points, 7 steps): 26 s on 4 vCPUs (Intel Xeon)"}, {"method": "PBE", "program": "VASP 6.6.1", "values": {"formation energy": -1.151}, "volume_above_measured_percent": 9.8}, {"method": "PBE", "program": "our DFT code", "values": {"formation energy": -1.153}, "volume_above_measured_percent": 9.9, "vCPU_hours": 0.15, "longest_run": "Our DFT code, PBE single point with band energies (16 atoms, 16 k-points, bands at 38 k-points): 25 s on 4 vCPUs (Intel Xeon)"}, {"method": "PBEsol", "program": "our DFT code", "values": {"formation energy": -1.131}, "volume_above_measured_percent": -1.0, "vCPU_hours": 0.12, "longest_run": "Our DFT code, PBEsol single point with band energies (16 atoms, 16 k-points, bands at 38 k-points): 24 s on 4 vCPUs (Intel Xeon)"}, {"method": "PBEsol", "program": "VASP 6.6.1", "values": {"formation energy": -1.13}, "volume_above_measured_percent": -0.7}, {"method": "revPBE", "program": "our DFT code", "values": {"formation energy": -1.139}, "volume_above_measured_percent": 22.2, "vCPU_hours": 0.15, "longest_run": "Our DFT code, revPBE single point with band energies (16 atoms, 16 k-points, bands at 38 k-points): 27 s on 4 vCPUs (Intel Xeon)"}, {"method": "RPBE", "program": "our DFT code", "values": {"formation energy": -1.145}, "volume_above_measured_percent": 25.7, "vCPU_hours": 0.17, "longest_run": "Our DFT code, RPBE relaxation (16 atoms, 16 k-points, 5 steps): 27 s on 4 vCPUs (Intel Xeon)"}], "GGAs with dispersion forces": [{"method": "BEEF-vdW", "program": "VASP 6.6.1", "values": {"formation energy": -1.211}, "volume_above_measured_percent": 12.2}, {"method": "optB86b-vdW", "program": "VASP 6.6.1", "values": {"formation energy": -1.186}, "volume_above_measured_percent": -0.6}, {"method": "optB88-vdW", "program": "VASP 6.6.1", "values": {"formation energy": -1.215}, "volume_above_measured_percent": 0.8}, {"method": "PBE+D3", "program": "our DFT code", "values": {"formation energy": -1.172}, "volume_above_measured_percent": 0.3, "vCPU_hours": 0.12, "longest_run": "Our DFT code, PBE+D3 single point with band energies (16 atoms, 16 k-points, bands at 38 k-points): 24 s on 4 vCPUs (Intel Xeon)"}, {"method": "rev-vdW-DF2", "program": "VASP 6.6.1", "values": {"formation energy": -1.179}, "volume_above_measured_percent": 0.0}, {"method": "revPBE+D3", "program": "our DFT code", "values": {"formation energy": -1.188}, "volume_above_measured_percent": 0.6, "vCPU_hours": 0.12, "longest_run": "Our DFT code, revPBE+D3 single point with band energies (16 atoms, 16 k-points, bands at 31 k-points): 22 s on 4 vCPUs (Intel Xeon)"}, {"method": "rVV10", "program": "VASP 6.6.1", "values": {"formation energy": -1.176}, "volume_above_measured_percent": 1.5}, {"method": "vdW-DF-cx", "program": "VASP 6.6.1", "values": {"formation energy": -1.169}, "volume_above_measured_percent": -1.7}, {"method": "vdW-DF2", "program": "VASP 6.6.1", "values": {"formation energy": -1.249}, "volume_above_measured_percent": 11.4}, {"method": "vdW-DF3-opt2", "program": "VASP 6.6.1", "values": {"formation energy": -1.176}, "volume_above_measured_percent": -1.5}], "meta-GGAs": [{"method": "LAK", "program": "VASP 6.6.1", "values": {"formation energy": -1.362}, "volume_above_measured_percent": 6.5}, {"method": "MS2", "program": "VASP 6.6.1", "values": {"formation energy": -1.154}, "volume_above_measured_percent": 2.4}, {"method": "revTPSS", "program": "VASP 6.6.1", "notes": ["In our tests this functional took one or more elements, which it isn't run on, to energies that seem too low by over 0.1 eV per atom. A compound could do the same."], "values": {"formation energy": -1.196}, "volume_above_measured_percent": 4.8}, {"method": "r²SCAN", "program": "our DFT code", "values": {"formation energy": -1.329, "cohesive energy": 2.96}, "volume_above_measured_percent": 4.1, "vCPU_hours": 0.2, "longest_run": "Our DFT code, r²SCAN relaxation (16 atoms, 16 k-points, 5 steps): 23 s on 4 vCPUs (Intel Xeon)"}, {"method": "r²SCAN", "program": "VASP 6.6.1", "values": {"formation energy": -1.33, "cohesive energy": 2.95}, "volume_above_measured_percent": 4.1}, {"method": "r²SCAN", "program": "ABINIT 10.8.3", "values": {"formation energy": -1.33}, "volume_above_measured_percent": 4.4}, {"method": "r²SCAN+D3", "program": "our DFT code", "values": {"formation energy": -1.332}, "volume_above_measured_percent": 0.1, "vCPU_hours": 0.14, "longest_run": "Our DFT code, r²SCAN+D3 relaxation (16 atoms, 16 k-points, 6 steps): 22 s on 4 vCPUs (Intel Xeon)"}, {"method": "r²SCAN+D4", "program": "our DFT code", "values": {"formation energy": -1.327}, "volume_above_measured_percent": 2.3, "vCPU_hours": 0.17, "longest_run": "Our DFT code, r²SCAN+D4 single point (16 atoms, 16 k-points, spin-polarised): 20 s on 4 vCPUs (Intel Xeon)"}, {"method": "r²SCAN+rVV10", "program": "our DFT code", "values": {"formation energy": -1.324, "cohesive energy": 3.13}, "volume_above_measured_percent": -1.0, "vCPU_hours": 0.18, "longest_run": "Our DFT code, r²SCAN+rVV10 relaxation (16 atoms, 16 k-points, 6 steps): 21 s on 4 vCPUs (AMD EPYC)"}, {"method": "r²SCAN+rVV10, corrected for spin–orbit coupling", "program": "our DFT code", "structure_from": "r²SCAN+rVV10", "spin_orbit_shift_from": {"formation energy": "r²SCAN+rVV10+SOC in our DFT code"}, "values": {"formation energy": -1.253}, "vCPU_hours": 0.17, "longest_run": "Our DFT code, r²SCAN+rVV10+SOC single point with band energies (16 atoms, 16 k-points, with a search for the band edges over many further k-points): 27 s on 16 vCPUs (Intel Xeon)"}, {"method": "r²SCAN, corrected for spin–orbit coupling", "program": "our DFT code", "structure_from": "r²SCAN", "spin_orbit_shift_from": {"formation energy": "r²SCAN+SOC in our DFT code"}, "values": {"formation energy": -1.257}, "vCPU_hours": 0.21, "longest_run": "Our DFT code, r²SCAN+SOC single point with band energies (16 atoms, 16 k-points, with a search for the band edges over many further k-points): 31 s on 16 vCPUs (Intel Xeon)"}], "hybrid functionals": [{"method": "B3LYP", "program": "our DFT code", "values": {"formation energy": -1.3}, "volume_above_measured_percent": 17.5, "vCPU_hours": 0.49, "longest_run": "Our DFT code, B3LYP relaxation (16 atoms, 2×2×2 k-mesh, 6 steps): 32 s on 16 vCPUs (AMD EPYC)"}, {"method": "HSE06", "program": "our DFT code", "values": {"formation energy": -1.244}, "volume_above_measured_percent": 7.8, "vCPU_hours": 0.63, "longest_run": "Our DFT code, HSE06 single point with band energies (16 atoms, 16 k-points, bands at 1 k-point): 43 s on 16 vCPUs (Intel Xeon)"}, {"method": "HSE06", "program": "VASP 6.6.1", "values": {"formation energy": -1.251}, "volume_above_measured_percent": 7.7}, {"method": "HSE06+D3", "program": "our DFT code", "values": {"formation energy": -1.265}, "volume_above_measured_percent": -3.6, "vCPU_hours": 0.63, "longest_run": "Our DFT code, HSE06+D3 relaxation (16 atoms, 2×2×2 k-mesh, 5 steps): 77 s on 16 vCPUs (Intel Xeon)"}, {"method": "HSEsol", "program": "our DFT code", "values": {"formation energy": -1.239}, "volume_above_measured_percent": -0.2, "vCPU_hours": 1.1, "longest_run": "Our DFT code, HSEsol relaxation (16 atoms, 2×2×2 k-mesh, 6 steps): 2.6 min on 16 vCPUs (Intel Xeon)"}, {"method": "PBE0", "program": "our DFT code", "values": {"formation energy": -1.262}, "volume_above_measured_percent": 7.4, "vCPU_hours": 0.56, "longest_run": "Our DFT code, PBE0 relaxation (16 atoms, 2×2×2 k-mesh, 6 steps): 34 s on 16 vCPUs (AMD EPYC)"}, {"method": "r²SCAN0", "program": "our DFT code", "values": {"formation energy": -1.375}, "volume_above_measured_percent": 3.6, "vCPU_hours": 0.46, "longest_run": "Our DFT code, r²SCAN0 relaxation (16 atoms, 2×2×2 k-mesh, 4 steps): 25 s on 16 vCPUs (AMD EPYC)"}, {"method": "r²SCANh", "program": "our DFT code", "values": {"formation energy": -1.35}, "volume_above_measured_percent": 3.8, "vCPU_hours": 0.39, "longest_run": "Our DFT code, r²SCANh relaxation (16 atoms, 2×2×2 k-mesh, 3 steps): 24 s on 16 vCPUs (Intel Xeon)"}, {"method": "HSE06, corrected for spin–orbit coupling", "program": "our DFT code", "structure_from": "HSE06", "spin_orbit_shift_from": {"formation energy": "r²SCAN+SOC in our DFT code"}, "values": {"formation energy": -1.173}, "vCPU_hours": 0.94, "longest_run": "Our DFT code, HSE06+SOC single point with band energies (16 atoms, 2×2×2 k-mesh, bands at 3 k-points): 78 s on 32 vCPUs (AMD EPYC)"}]}, "without_a_value": [{"methods": ["SCAN in VASP"], "why": "Our set-up doesn't run it."}, {"methods": ["r²SCAN-L in VASP"], "why": "Our set-up doesn't run it."}, {"methods": ["OFR2 in VASP"], "why": "Our set-up doesn't run it."}]}